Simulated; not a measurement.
{"formula": "CaYGa", "space_group": "Cmcm", "property": "optical response and colour of a metal", "method": {"name": "r²SCAN", "program": "dft", "known_error": "In our tests on 21 metals, its reflectance near 633 nm missed the measured one by 4 percentage points in the median, but by 19 to 28 in copper, TiN and AuAl₂, and in an earlier test by 38 in VN."}, "notes": ["The spectrum is that of independent particles, without local fields or spin–orbit coupling. The free electrons' damping isn't calculated, but taken as 0.1 eV. The transitions between bands are smeared by 0.1 eV, and their lifetimes, which would smooth peaks and dips, are left out.", "A reflectance is a flat surface's at normal incidence, and the colour is that of its mirror reflection in daylight. They and ε are means over polarisations. The film is free-standing and has that mean ε, and the sunlight is AM1.5G. The sphere is far smaller than the wavelength, and a value for a range is a mean over photon energy. The dip is the lowest clear local minimum from 390 to 750 nm, and its place is only rough.", "These are the figures of the magnetic order that is given, and can change much with that order. The plasma energy and colour can be far off if the moments are false.", "The lowest plasmon is taken as the first energy at which ε₁ rises through zero with an ε₂ under 2, or under 5 if that zero is sharp. The strongest peak of energy loss can lie far higher. Over 8 eV ε₁ often grazes zero, so the plasmon can be many eV wide, and another zero could have counted. Its energy hasn't been tested against measurement."], "caution": "The crystal's structure or ground state is in some doubt; see the notes after the results.", "structure": {"cell": {"a": 4.298, "b": 20.719, "c": 4.066}, "sites": [["Ca", "4c", 0, 0.19, 0.25], ["Y", "4c", 0, 0.4278, 0.25], ["Ga", "4c", 0, 0.0391, 0.25]], "relaxed_in": "r²SCAN", "starting_structure": "a calculated one from the Alexandria database"}, "values": {"unscreened_plasma_energy_of_free_electrons_eV": 2.74, "least_unscreened_plasma_energy_over_polarisations_eV": 2.05, "polarisation_of_plasmon_and_onset": "along a", "lowest_plasmon_eV": 12.01, "interband_onset_eV": null, "reflectance_percent": {"450 nm": 45, "550 nm": 50, "633 nm": 46, "650 nm": 46}, "permittivity_at_633_nm": {"ε1": -0.28, "ε2": 12}, "dip_in_reflectance": {"wavelength_nm": 700, "reflectance_percent": 45}, "interband_ε2": {"0.5 eV": 45, "0.75 eV": 35, "1 eV": 28, "1.25 eV": 18, "1.5 eV": 12, "2 eV": 12, "3 eV": 6.1, "5 eV": 5.6}, "plasmonic_quality_−ε1/ε2_at_633_nm": 0.02, "colour_CIELAB": {"L*": 75, "a*": -4, "b*": 4, "C*": 5}, "sunlight_absorbed_by_an_opaque_piece_percent": 47, "daylight_through_a_10_nm_film_percent": 37, "width_of_hyperbolic_range_eV": 0.0, "absorption_of_a_small_sphere_in_water_um2_per_um3": {"400 to 700 nm": 29, "700 to 1350 nm": 9.4}, "mean_interband_ε2_from_800_to_2500_nm": 27}, "ground_state": {"method": "r²SCAN", "program": "dft", "energy_above_hull_meV_per_atom": 56, "magnetic_order": "ferromagnetic", "kind_of_order_is_decided_in_this_method": false}, "notes_on_the_results": {"notes": ["The free electrons' plasma energy is 2.74 eV (3.0 along a, 2.0 along b and 3.0 along c). The plasmon is given for light polarised along a, where the crystal conducts best. That polarisation's ε₁ first rises through zero at 1.60 eV, but with an ε₂ of 11 that is too damped to count as a plasmon. The lowest zero that is sharp, or has little loss, is the plasmon at 12.01 eV.", "Up to 8 eV, the mean ε₂ of the transitions between bands has a local peak of 6.7 at 5.8 eV. For light polarised along a, the ε₂ of the transitions between bands is already over 1 at 0.3 eV, the lowest energy that is looked at, so no onset is given. A clear window, in which it stays under 1 just above the plasmon, is looked for only where the plasmon lies under 5 eV.", "At 633 nm, by axis, ε is 0.09 + 11i along a, 1.4 + 13i along b and −2.3 + 12i along c. Depending on the polarisation, it reflects 43% along a, 44% along b and 50% along c, a contrast of 7 points.", "The absorption of a small sphere of it in water has no strong, clear peak between 0.5 and 5 eV, but rises to 59 μm² per μm³ by 5 eV. The sphere's plasmon needs ε₁ near −3.5 and a small ε₂.", "From 0.3 eV, the lowest energy that is looked at, to 0.94 eV, ε₁ is negative for one polarisation and positive for another, and that is the widest of several such stretches. But to count as hyperbolic it has to be larger in size than ε₂ in both, and no such range is 0.05 eV wide. Within that stretch it comes nearest at 0.48 eV, where ε is −27 + 42i along a, 21 + 46i along b and −29 + 70i along c.", "The remaining notes are on the crystal's structure and ground state.", "Another structure of this formula, one from Alexandria in space group Pnma, lies 35 meV per atom below the crystal.", "The magnetic order is undecided, since a rougher run with opposed spins, which are slight within the atomic spheres, ended near or below parallel spins and wasn't followed up. DFT often gives a metal weak moments that the real one lacks, so this one's may not be real."]}, "run_times": {"this_property": ["r²SCAN single point with independent-particle optics (6 atoms, 480 k-points, 106 bands, k·p interpolation between the k-points, spin-polarised): 11 min on 4 vCPUs (Intel Xeon)."]}}